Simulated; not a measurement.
{"formula": "AgMg2InTe4", "space_group": "I-42m", "property": "refractive index and optical absorption", "method": {"name": "r²SCAN+rVV10 by independent particles, moved to HSE06's gap, without excitons, local fields, phonons or spin–orbit coupling", "program": "dft", "known_error": "In our tests on 54 crystals with direct gaps over 1.2 eV, it missed the refractive index measured below the gap by 3% on average, while Abbe numbers were about a quarter too high, and absorption near the edge was often only half the measured."}, "notes": ["The onsets share the error of HSE06's gap. In our tests on 80 compounds of Cu or Ag, HSE06 missed the measured gap by 0.35 eV on average, and was usually too narrow.", "The remaining notes are on the crystal's structure and ground state.", "r²SCAN+rVV10 puts Cu's and Ag's filled d levels too high, so such a compound's gap is typically 0.6 to 1.1 eV too narrow, and can close.", "With spin–orbit coupling a gap in r²SCAN+rVV10 is usually too narrow, so it needn't be nearer the real one than the gap without."], "caution": "Some of these results are doubtful; see the notes after them.", "values": {"refractive_index_at_long_wavelengths": 2.57, "electronic_permittivity": 6.59, "refractive_index_at_589_nm": 3.0, "refractive_index_at_589_nm_by_polarisation": {"across c": 3.02, "along c": 2.95}, "birefringence_at_long_wavelengths": 0.028, "birefringence_at_589_nm": 0.066, "abbe_number": null, "onset_of_direct_absorption_at_1_per_μm_eV": 2.08, "onset_above_band_gap_eV": 0.02, "onset_of_direct_absorption_at_10_per_μm_eV": 2.69, "direct_absorption_at_589_nm_per_μm": 1.6, "efficiency_of_an_ideal_solar_cell_0.5_μm_thick_by_direct_absorption_percent": 20.5}, "structure": {"cell": {"a": 6.483, "c": 12.724}, "sites": [["Ag", "2a", 0, 0, 0], ["Mg", "4d", 0, 0.5, 0.25], ["In", "2b", 0, 0, 0.5], ["Te", "8i", 0.2496, 0.2496, 0.1259]], "relaxed_in": "r²SCAN+rVV10", "starting_structure": "a calculated one from the Alexandria database"}, "ground_state": {"method": "r²SCAN+rVV10", "program": "dft", "energy_above_hull_meV_per_atom": 9, "magnetic_order": "none"}, "notes_on_the_results": {"notes": ["Every transition is moved up by 0.40 eV, which makes the least direct gap 2.05 eV, as in HSE06. That is also its band gap.", "The transition across r²SCAN+rVV10's least direct gap, at Γ, is allowed: its Kane energy 2|p|²/m is 9.2 eV, as a mean over polarisations (9.6 across c and 8.4 along c). That is summed over the 3 transitions within about 0.03 eV of the lowest.", "The polarisations' onsets lie close together: their spread, from where one reaches 1 per μm to where all do, is 0.01 eV.", "Up to 9 eV, the mean ε₂, smoothed, has peaks of 7.3 at 3.0 eV and 12 at 5.6 eV.", "Light of 589 nm lies above the direct gap, so the index there is the real part of a complex one, which we haven't tested and which can change fast with the wavelength. The mean index rises by 0.3543 from 656 to 486 nm, for an Abbe number of 5.6, which doesn't count, since the crystal absorbs at or near those wavelengths.", "Sunlight (AM1.5G) offers 13.4 mA/cm² above the band gap of 2.05 eV, of which a film 500 nm thick on a mirror, with no reflection at its front, absorbs 12.7. With only the radiative loss of a perfect absorber with that gap, a film's efficiency would be 20.5%.", "Spin–orbit coupling, which is left out, narrows the least direct gap by 0.26 eV, and may move the onsets by as much. The absorption at 589 nm could then be much stronger."]}, "run_times": {"this_property": ["HSE06 single point with band energies (8 atoms, 32 k-points, bands at 1 k-point): 21 s on 16 vCPUs (AMD EPYC).", "r²SCAN+rVV10 single point with independent-particle optics, 2 runs (8 atoms, 75 k-points): 43 s (1 k-point for the optics, 17 empty bands) and 2.9 min (47 empty bands) on 4 vCPUs (Intel Xeon).", "Together these used 20 vCPU-minutes."]}}